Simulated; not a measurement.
{"material": "amorphous SiO₂/largely crystalline HfO₂ with an oxide layer of 75% In and 25% Mg", "family": "dipole layers between amorphous silica and largely crystalline hafnia", "design": {"dopant": "Mg", "codopant": "In", "share": 75}, "added_cations_1e14_per_cm2": {"In": 5.44, "Mg": 1.81}, "method": "Learned potentials made this structure. NEP89 quenched the two films, and PET-MAD relaxed them, and then, with every mass set to 25 u, melted the middle of the stack at 5000 K, held it at 3200 K for 4.5 ps, cooled it to 1400 K in 9 ps and then to 100 K, and relaxed it. r²SCAN at 500 eV (PAW, Γ point, dipole correction) then relaxed it for up to 12 steps, towards 0.12 eV/Å. Atoms tagged 0 stayed where the potentials put them, and those tagged 2 moved as one body. The undoped stacks' and crystalline oxides' values were calculated beforehand in the DFT code, with the same PAW files. A threshold shift is the vacuum step of a blank, which is the same stack with a layer of HfO₂, less this stack's.", "check_against_measurements": "This method missed its check: for six elements, differences between mean shifts were 0.32 V off, where 0.25 was allowed and predicting no change gives 0.44. That supports a large change's direction, and not its size. The other quantities are unchecked. No measured shift was compared for In.", "limits": "There is no silicon channel, gate metal or fixed charge, and the layer was put at the interface by hand. The potentials have no explicit long-range electrostatics. PET-MAD's energies favour large dipoles more than r²SCAN's do, so it probably exaggerates differences between layers. The slab's free faces can set its gap. The melt's height is fixed by an assumed volume for each oxide, which the added thickness mostly repeats.", "note": "This is one small glass. Its step scatters from glass to glass by 0.6 to 1.2 V, depending on the layer, so only the mean of many is a prediction. A state's shares are as the DFT code divides it among the atoms, and another division would give other shares.", "zero_of_the_shifts": "The blank only adds HfO₂ to HfO₂, which should shift nothing, yet its vacuum step lies 0.26 ± 0.05 V from that of the stack with no layer, for an unknown cause. So the zero of these shifts is unsure by about that much, and those from the blank were mostly more negative than the measured ones.", "threshold_shift_of_all_cells_V": {"mean": -0.276, "standard_error": 0.065, "cells": 128, "mean_from_the_stack_with_no_layer": -0.012}, "r2SCAN": {"vacuum_step_hafnia_less_silica_eV": -0.967, "slab_gap_eV": 3.3, "highest_filled_state_shares": {"O": 0.95, "Si": 0.0, "Hf": 0.04, "In": 0.0, "Mg": 0.0}, "lowest_empty_state_shares": {"O": 0.58, "Si": 0.06, "Hf": 0.03, "In": 0.33, "Mg": 0.01}, "threshold_shift_V": -0.461, "largest_force_left_eV_per_angstrom": 0.114, "dopants": {"In": {"effective_coordination_number": 4.95, "oxygen_bond_angstrom": 2.148, "share_of_its_oxygens_on_Si": 0.48, "share_of_its_oxygens_on_Hf": 0.6}, "Mg": {"effective_coordination_number": 4.47, "oxygen_bond_angstrom": 2.028, "share_of_its_oxygens_on_Si": 0.62, "share_of_its_oxygens_on_Hf": 0.25}}, "Si_O_Si_bridges": 42, "oxygens_on_one_Si": 13, "O_O_bonds": 0}, "structure_from_the_learned_potentials": {"cell_angstrom": [10.5, 10.5, 29.0], "elements": "O Si Si Si O O O Si O O O Si Si O Si O Si Si Si O Si O O Si O O O Si Si O O O O O Si O O Si O O Si O O O O Si O O Si O O O O Si O Si O O O Si Si O O Si O O O O O O O O O O O O O O O Hf O O O Hf O O O Hf O O Hf O Hf O O O O Hf O O O Hf O O Hf O O Hf Hf Hf O O O Hf O Hf O O O O O Hf Hf Hf Hf O O O Hf Hf O O Hf O O O Hf Hf Hf O Hf O O O O O O O In O Mg In O In O O In Mg In O O O In", "tags": "0011110000011011100100011010011000111010011111001101010011111000110111101221211111121212122121112112222112212112212122121212211112221222112122211111111111111111111", "positions_angstrom": [[3.377, 3.662, 6.163], [4.443, 4.417, 7.147], [7.02, 6.429, 9.334], [5.636, 4.54, 15.38], [4.419, 8.176, 13.454], [1.53, 7.078, 12.39], [4.053, 10.207, 8.612], [3.452, 9.07, 7.609], [10.32, 10.194, 5.976], [0.429, 7.787, 7.26], [9.6, 4.135, 7.474], [5.806, 8.479, 12.642], [4.599, 10.172, 10.245], [0.727, 4.237, 5.519], [5.417, 2.045, 11.789], [4.663, 3.403, 11.224], [2.309, 5.627, 12.027], [1.226, 7.245, 8.608], [0.24, 4.218, 8.593], [3.314, 5.565, 10.739], [5.361, 7.169, 7.091], [0.87, 9.965, 8.431], [9.397, 2.346, 5.486], [0.54, 8.4, 12.567], [0.465, 1.438, 10.322], [4.699, 8.564, 6.705], [9.289, 9.935, 9.766], [9.644, 3.925, 5.887], [10.428, 0.563, 9.106], [3.122, 5.275, 13.399], [8.134, 7.386, 10.034], [4.219, 6.012, 7.024], [7.773, 5.666, 8.119], [6.551, 6.678, 6.099], [2.142, 0.414, 12.095], [4.405, 1.497, 12.943], [10.343, 3.767, 10.067], [0.819, 9.331, 6.931], [8.952, 5.288, 13.091], [2.749, 7.837, 8.446], [1.814, 3.294, 6.366], [6.034, 5.378, 10.161], [3.207, 10.418, 11.03], [0.514, 8.771, 14.218], [3.451, 9.521, 18.249], [7.763, 6.198, 13.785], [6.019, 4.172, 6.754], [0.948, 5.666, 8.704], [9.4, 8.391, 10.33], [5.515, 0.994, 10.532], [9.992, 1.498, 7.853], [9.549, 8.213, 11.983], [1.41, 1.772, 5.955], [4.56, 4.613, 10.149], [2.364, 9.515, 6.48], [7.235, 5.285, 6.609], [6.868, 7.197, 12.847], [1.833, 2.042, 12.11], [0.355, 7.793, 9.875], [0.457, 2.849, 11.315], [1.704, 9.781, 14.914], [4.112, 3.984, 8.671], [5.928, 7.349, 8.619], [10.37, 1.303, 6.272], [8.652, 1.629, 14.855], [2.497, 0.09, 13.701], [1.483, 3.366, 7.964], [8.391, 6.787, 15.165], [5.369, 8.912, 11.044], [9.785, 2.704, 12.425], [1.169, 4.442, 12.064], [8.346, 4.826, 5.493], [1.491, 3.958, 19.546], [3.3, 5.299, 21.697], [10.298, 0.048, 21.694], [8.539, 1.482, 19.89], [6.798, 7.827, 21.507], [4.833, 5.903, 15.816], [3.207, 6.716, 17.811], [3.105, 7.949, 19.405], [6.836, 6.509, 17.913], [1.499, 1.4, 19.784], [8.508, 3.825, 18.845], [10.3, 3.825, 23.082], [6.194, 9.452, 18.587], [8.548, 2.532, 23.454], [4.738, 3.327, 14.935], [1.549, 1.162, 21.976], [5.396, 0.165, 15.859], [5.048, 7.784, 23.462], [3.3, 3.824, 23.079], [6.768, 1.546, 17.81], [5.051, 1.161, 21.976], [6.783, 4.876, 14.21], [1.501, 6.568, 19.705], [6.402, 4.259, 16.796], [3.298, 2.573, 21.493], [10.378, 2.222, 15.949], [5.0, 1.483, 19.784], [1.553, 4.972, 23.513], [3.299, 0.046, 21.691], [8.549, 6.417, 21.994], [1.548, 2.531, 23.447], [10.2, 1.243, 17.836], [1.56, 5.292, 17.89], [8.549, 10.228, 23.51], [10.3, 5.301, 21.701], [6.988, 7.819, 19.409], [10.298, 9.081, 23.089], [1.602, 0.02, 18.217], [9.245, 3.999, 15.4], [5.049, 2.53, 23.448], [10.292, 2.577, 21.495], [8.28, 3.161, 13.565], [5.05, 4.971, 23.512], [10.289, 7.828, 19.349], [10.29, 7.828, 21.508], [8.546, 7.785, 23.469], [1.441, 9.162, 19.771], [6.798, 2.575, 21.494], [5.212, 4.046, 19.365], [8.548, 1.164, 21.979], [6.814, 2.752, 19.387], [5.051, 6.413, 21.99], [6.8, 3.824, 23.082], [8.395, 9.651, 16.281], [8.688, 9.043, 19.333], [1.1, 0.397, 15.898], [5.005, 0.357, 17.765], [3.299, 9.08, 23.086], [6.801, 5.3, 21.699], [1.55, 10.227, 23.507], [10.29, 2.758, 19.292], [5.048, 10.226, 23.508], [1.546, 7.785, 23.461], [8.551, 4.973, 23.514], [4.96, 5.567, 18.002], [3.295, 2.834, 19.293], [6.799, 9.079, 23.088], [4.99, 6.895, 19.757], [1.549, 6.414, 21.99], [6.8, 0.046, 21.694], [3.297, 7.824, 21.505], [8.626, 6.638, 19.956], [6.833, 2.449, 12.438], [6.402, 9.789, 13.384], [0.339, 3.638, 17.384], [2.814, 8.848, 15.55], [3.125, 3.046, 13.738], [10.05, 6.43, 17.656], [7.256, 0.072, 15.008], [3.286, 6.928, 14.875], [1.444, 6.029, 15.646], [8.385, 5.153, 17.179], [1.282, 3.046, 14.738], [0.419, 8.882, 17.598], [9.708, 8.083, 16.128], [4.52, 10.236, 14.182], [0.34, 4.939, 14.265], [3.295, 4.228, 17.747], [3.17, 1.466, 17.808], [0.976, 9.803, 11.909], [8.289, 0.12, 18.121]]}, "structure_after_r2SCAN": {"cell_angstrom": [10.5, 10.5, 29.0], "elements": "O Si Si Si O O O Si O O O Si Si O Si O Si Si Si O Si O O Si O O O Si Si O O O O O Si O O Si O O Si O O O O Si O O Si O O O O Si O Si O O O Si Si O O Si O O O O O O O O O O O O O O O Hf O O O Hf O O O Hf O O Hf O Hf O O O O Hf O O O Hf O O Hf O O Hf Hf Hf O O O Hf O Hf O O O O O Hf Hf Hf Hf O O O Hf Hf O O Hf O O O Hf Hf Hf O Hf O O O O O O O In O Mg In O In O O In Mg In O O O In", "tags": "0011110000011011100100011010011000111010011111001101010011111000110111101221211111121212122121112112222112212112212122121212211112221222112122211111111111111111111", "positions_angstrom": [[3.377, 3.662, 6.163], [4.443, 4.417, 7.147], [7.022, 6.432, 9.325], [5.632, 4.668, 15.144], [4.371, 8.253, 13.249], [1.551, 7.166, 12.283], [4.053, 10.207, 8.612], [3.452, 9.07, 7.609], [10.32, 10.194, 5.976], [0.429, 7.787, 7.26], [9.6, 4.135, 7.474], [5.766, 8.552, 12.458], [4.599, 10.249, 10.177], [0.727, 4.237, 5.519], [5.393, 2.104, 11.689], [4.601, 3.475, 11.207], [2.335, 5.716, 11.9], [1.226, 7.245, 8.608], [0.24, 4.218, 8.593], [3.338, 5.674, 10.615], [5.361, 7.169, 7.091], [0.87, 9.965, 8.431], [9.397, 2.346, 5.486], [0.55, 8.476, 12.429], [0.491, 1.455, 10.298], [4.699, 8.564, 6.705], [9.27, 9.958, 9.734], [9.644, 3.925, 5.887], [10.428, 0.563, 9.106], [3.154, 5.358, 13.249], [8.132, 7.411, 9.984], [4.219, 6.012, 7.024], [7.773, 5.666, 8.119], [6.551, 6.678, 6.099], [2.074, 0.519, 11.913], [4.419, 1.548, 12.849], [10.268, 3.756, 10.024], [0.819, 9.331, 6.931], [8.91, 5.398, 12.802], [2.749, 7.837, 8.446], [1.814, 3.294, 6.366], [6.052, 5.377, 10.149], [3.209, 10.499, 10.951], [0.501, 8.884, 14.059], [3.38, 9.762, 17.95], [7.732, 6.298, 13.511], [6.019, 4.172, 6.754], [0.948, 5.666, 8.704], [9.379, 8.414, 10.284], [5.5, 1.082, 10.416], [9.992, 1.498, 7.853], [9.534, 8.258, 11.931], [1.41, 1.772, 5.955], [4.56, 4.664, 10.117], [2.364, 9.515, 6.48], [7.235, 5.285, 6.609], [6.814, 7.272, 12.59], [1.879, 2.172, 11.966], [0.338, 7.805, 9.854], [0.475, 2.92, 11.259], [1.672, 9.914, 14.73], [4.112, 3.984, 8.671], [5.928, 7.349, 8.619], [10.37, 1.303, 6.272], [8.568, 1.794, 14.66], [2.423, 0.213, 13.506], [1.483, 3.366, 7.964], [8.346, 6.906, 14.879], [5.354, 8.966, 10.877], [9.831, 2.784, 12.383], [1.168, 4.561, 11.898], [8.346, 4.826, 5.493], [1.416, 4.186, 19.213], [3.207, 5.527, 21.321], [10.206, 0.276, 21.318], [8.437, 1.704, 19.522], [6.705, 8.054, 21.13], [4.837, 6.044, 15.524], [3.146, 6.949, 17.415], [3.018, 8.164, 19.037], [6.751, 6.758, 17.542], [1.419, 1.633, 19.432], [8.445, 4.063, 18.542], [10.206, 4.053, 22.706], [6.122, 9.702, 18.268], [8.455, 2.759, 23.078], [4.764, 3.42, 14.763], [1.456, 1.389, 21.6], [5.331, 0.338, 15.57], [4.955, 8.011, 23.086], [3.207, 4.051, 22.703], [6.675, 1.791, 17.448], [4.958, 1.388, 21.6], [6.752, 4.98, 13.946], [1.428, 6.792, 19.326], [6.402, 4.434, 16.561], [3.205, 2.8, 21.117], [10.326, 2.394, 15.675], [4.915, 1.716, 19.412], [1.46, 5.199, 23.137], [3.206, 0.273, 21.314], [8.456, 6.645, 21.618], [1.455, 2.759, 23.071], [10.107, 1.438, 17.523], [1.492, 5.504, 17.547], [8.456, 10.456, 23.134], [10.207, 5.529, 21.325], [6.909, 8.056, 19.046], [10.205, 9.308, 22.713], [1.53, 0.236, 17.902], [9.196, 4.168, 15.131], [4.956, 2.758, 23.072], [10.199, 2.804, 21.119], [8.231, 3.301, 13.366], [4.957, 5.198, 23.136], [10.209, 8.046, 18.992], [10.197, 8.056, 21.131], [8.453, 8.012, 23.092], [1.356, 9.381, 19.436], [6.705, 2.802, 21.118], [5.118, 4.282, 19.048], [8.456, 1.392, 21.603], [6.73, 3.0, 19.015], [4.958, 6.64, 21.614], [6.708, 4.051, 22.706], [8.286, 9.82, 15.971], [8.618, 9.26, 18.946], [1.055, 0.565, 15.654], [4.917, 0.591, 17.449], [3.206, 9.307, 22.709], [6.708, 5.527, 21.322], [1.457, 10.454, 23.131], [10.21, 2.982, 18.962], [4.955, 10.454, 23.132], [1.453, 8.012, 23.084], [8.458, 5.2, 23.138], [4.895, 5.793, 17.694], [3.207, 3.063, 18.94], [6.706, 9.306, 22.712], [4.904, 7.127, 19.388], [1.456, 6.642, 21.614], [6.707, 0.274, 21.318], [3.204, 8.052, 21.129], [8.538, 6.862, 19.575], [6.84, 2.512, 12.244], [6.352, 9.867, 13.17], [0.27, 3.836, 17.076], [2.827, 9.015, 15.322], [3.142, 3.128, 13.612], [9.986, 6.642, 17.313], [7.161, 0.263, 14.729], [3.238, 7.06, 14.696], [1.399, 6.154, 15.371], [8.334, 5.386, 16.882], [1.271, 3.201, 14.521], [0.385, 9.067, 17.242], [9.591, 8.281, 15.83], [4.448, 10.279, 13.969], [0.293, 5.063, 14.002], [3.227, 4.456, 17.408], [3.074, 1.703, 17.447], [0.951, 9.86, 11.724], [8.181, 0.356, 17.77]]}, "run_times": ["melt and quench of 2 cells with the learned potential PET-MAD, 64 runs (163 atoms): 2,043 to 5,865 s each on 4 vCPUs (AMD EPYC, Intel Xeon).", "r²SCAN relaxation, 128 runs (163 atoms): 87 to 713 s each on 16 vCPUs (AMD EPYC, Intel Xeon).", "HSE06 single point, 4 runs (163 atoms): 634 to 851 s each on 16 vCPUs (AMD EPYC, Intel Xeon)."]}